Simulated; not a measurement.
{"formula": "SrMg2Sn2O7", "space_group": "I4/mmm", "property": "spin–orbit splittings at the band edges", "method": {"name": "r²SCAN with spin–orbit coupling", "program": "dft", "known_error": "In our tests on 11 semiconductors with no atom heavier than tellurium, r²SCAN's split-off energies were typically 5% under the measured ones (in Carrier and Wei, arXiv:cond-mat/0403409), while its gaps are usually too narrow, and its spin splittings have had only one test against measurement (Sakano et al., arXiv:1205.3005)."}, "notes": ["The bands, and so the gap, were made self-consistent with spin–orbit coupling, with no atom moved.", "The crystal has an inversion, which with time reversal keeps every level twofold, so no band's spins are split.", "Coordinates of k are in the reciprocal axes of the conventional cell.", "The remaining notes are on the crystal's structure and ground state.", "The gap of an oxide of Zn, Cd, In or tetravalent Sn in r²SCAN is often half the real one."], "structure": {"cell": {"a": 4.111, "c": 17.106}, "sites": [["Sr", "2a", 0, 0, 0], ["Mg", "4d", 0, 0.5, 0.25], ["Sn", "4e", 0, 0, 0.3837], ["O", "2b", 0, 0, 0.5], ["O", "4e", 0, 0, 0.2637], ["O", "8g", 0, 0.5, 0.1201]], "relaxed_in": "r²SCAN", "starting_structure": "a calculated one from the Alexandria database"}, "values": {"r²SCAN_gap_without_the_coupling_eV": 2.39, "r²SCAN_gap_with_the_coupling_eV": 2.4, "valence_top_at": "near k = (0.5, 0.5, 0.08)", "conduction_bottom_at": "Γ", "valence_spin_splitting_meV": 0, "valence_spin_splitting_coefficient_α_eV_Å": 0, "conduction_spin_splitting_meV": 0, "conduction_spin_splitting_coefficient_α_eV_Å": 0}, "ground_state": {"method": "r²SCAN", "program": "dft", "energy_above_hull_meV_per_atom": 68, "magnetic_order": "none"}, "notes_on_the_results": {"notes": ["Without the coupling, neither edge is a threefold level that lies clear of the other bands, so no split-off energy is given."]}, "run_times": {"this_property": ["r²SCAN+SOC single point with band energies (12 atoms, 64 k-points, with a search for the band edges over many further k-points): 8 s on 16 vCPUs (AMD EPYC)."]}}